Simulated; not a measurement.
{"formula": "Si2BAs", "space_group": "I-42d", "property": "dielectric response", "method": {"name": "r²SCAN perturbation theory, at 0 K", "program": "dft", "known_error": "In our tests against measurements, in r²SCAN, electronic permittivities were typically 5% off (81 crystals)."}, "caution": "Some of these results are doubtful; see the notes after them.", "values": {"static_permittivity": null, "electronic_permittivity": null, "ionic_permittivity": null, "refractive_index": null, "principal_refractive_indices": null, "birefringence": null, "reflectance_below_the_gap": null, "electronic_polarisability_Å3_per_formula_unit": null, "static_permittivity_tensor": null, "electronic_permittivity_tensor": null, "born_charges_e": null, "infrared_active_frequencies_cm-1": null, "permittivity_that_each_adds": null, "other_optical_frequencies_cm-1": null, "highest_polar_longitudinal_frequency_cm-1": null}, "structure": {"cell": {"a": 5.085, "c": 10.043}, "sites": [["Si", "8d", 0.188, 0.25, 0.125], ["B", "4a", 0, 0, 0], ["As", "4b", 0, 0, 0.5]], "relaxed_in": "r²SCAN", "starting_structure": "a calculated one from the Alexandria database"}, "ground_state": {"method": "r²SCAN", "program": "dft", "energy_above_hull_meV_per_atom": 20, "magnetic_order": "none"}, "notes_on_the_results": {"notes": ["The k-mesh may be coarse for the vibrations. It wasn't refined further, since a small error in their forces would change the static permittivity by under 4%.", "The numbers that follow are only as calculated, and are too unsure to count as results. In r²SCAN the least direct gap is only 0.27 eV, which is too small for us to rely on the response to a field.", "Electronic permittivity ε∞, with the ions held: 11.34 in the plane of a and b and 10.44 along c, with a mean of 11.04. Well below the gap and above the vibrations, the mean gives a refractive index of 3.323, and the birefringence is 0.138, with the lower index for a field along c. The least direct gap is only 0.27 eV in r²SCAN, whose gaps are usually too narrow, so the electronic permittivity and the figures that follow from it may be too large. In our tests r²SCAN's ε∞ was 7% above measurement in GaAs, but 29% in Cu₂O, whose band edge has d states.", "Born charges in e, as means over directions: Si +1.78 (principal values +1.50, +1.78 and +2.06), B −2.33, As −1.23 (principal values −1.36, −1.36 and −0.98).", "Static permittivity, with the ions free and the cell held: 13.0 in the plane of a and b and 11.5 along c, with a mean of 12.5. Of the 1.46 that the ions add to the mean permittivity, 0.58 comes from the vibration at 711 cm⁻¹ (kinetic energy 78% B and 22% Si), 0.25 from that at 754 cm⁻¹ (76% B and 24% Si) and 0.21 from that at 367 cm⁻¹ (67% Si and 31% As). The polar vibrations' mean frequency, weighted by what each adds and taken over inverse squares, is 529 cm⁻¹.", "Optical vibrations at Γ, without the longitudinal shift, in cm⁻¹: 159* (×2), 199, 255*, 270* (×2), 345* (×2), 367* (×2), 381, 383, 389, 395*, 473, 625* (×2), 689, 711* (×2), 754*. Those marked * are infrared-active. The lowest optical vibration's kinetic energy is 72% As and 26% Si, and the highest one's 76% B and 24% Si. With the field that a long polar wave brings, the highest frequency in any direction is 781 cm⁻¹.", "The remaining notes are on the crystal's structure and ground state.", "In r²SCAN, a gap as narrow as this crystal's is often half the real one, or less."]}, "run_times": {"this_property": ["r²SCAN DFPT Γ-point phonons, permittivity and Born charges with their ground state (8 atoms, 288 k-points, further k-points of its own for the field's response): 55 s on 16 vCPUs (AMD EPYC)."]}}